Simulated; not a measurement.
{"formula": "YZr4O9", "space_group": "P1", "property": "infrared spectrum", "method": {"name": "r²SCAN, from the harmonic vibrations at Γ and the Born charges, with those charges from Berry phases, and with the electronic permittivity in PBEsol+U (U = 3.5 eV on Zr)", "program": "dft", "known_error": "In our tests of r²SCAN on 200 measured infrared and Raman lines of 41 crystals, half of the frequencies were within 1.6% and nine in ten within 7%, soft ones worst, but no intensity was compared with a measurement; none of those tests was on a magnet."}, "notes": ["By symmetry, the optical modes are 39A, seen in both Raman and infrared spectra.", "Only a few kinds of bond are examined in naming a mode's motion, so it may also stretch others.", "The lines are at their harmonic, transverse frequencies. Stability away from Γ wasn't calculated. Intensities are areas, averaged over directions and for a mole of the formula as it's written. A relative one has the largest as 100. Only the main shares of the kinetic energy are given.", "The remaining notes are on the crystal's structure and ground state.", "r²SCAN can choose the wrong magnetic order, or give one to a crystal that really has none."], "caution": "Some of these results are doubtful; see the notes after them.", "structure": {"cell": {"a": 5.193, "b": 6.144, "c": 6.252, "alpha": 80.55, "beta": 69.04, "gamma": 67.4}, "sites": [["Y", "1a", 0, 0, 0], ["Zr", "1a", 0.2536, 0.4237, 0.2126], ["Zr", "1a", 0.3607, 0.8475, 0.4292], ["Zr", "1a", 0.6423, 0.2449, 0.5503], ["Zr", "1a", 0.7587, 0.6566, 0.7957], ["O", "1a", 0.0544, 0.1662, 0.2788], ["O", "1a", 0.2235, 0.4902, 0.548], ["O", "1a", 0.3895, 0.7348, 0.1248], ["O", "1a", 0.4248, 0.9717, 0.7242], ["O", "1a", 0.5731, 0.0855, 0.2925], ["O", "1a", 0.6477, 0.3435, 0.8847], ["O", "1a", 0.7289, 0.5792, 0.4826], ["O", "1a", 0.9488, 0.935, 0.6652], ["O", "1a", 0.9968, 0.6279, 0.0086]], "relaxed_in": "r²SCAN", "starting_structure": "a calculated one from the Materials Project"}, "values": {"infrared_active_lines": 39, "strongest_line_cm-1": 383, "its_intensity_km_per_mol": 2141, "total_intensity_km_per_mol": 16917, "highest_polar_longitudinal_frequency_cm-1": 677, "lines": [{"frequency_cm-1": 96, "symmetry": "A", "relative_intensity": 2, "raman_active": true, "kinetic_energy": "Zr 74%, O 18%"}, {"frequency_cm-1": 130, "symmetry": "A", "relative_intensity": 1, "raman_active": true, "kinetic_energy": "Zr 65%, Y 25%"}, {"frequency_cm-1": 146, "symmetry": "A", "relative_intensity": 19, "raman_active": true, "kinetic_energy": "O 55%, Zr 37%"}, {"frequency_cm-1": 157, "symmetry": "A", "relative_intensity": 3, "raman_active": true, "kinetic_energy": "Zr 77%"}, {"frequency_cm-1": 170, "symmetry": "A", "relative_intensity": 0, "raman_active": true, "kinetic_energy": "Zr 66%, Y 21%"}, {"frequency_cm-1": 201, "symmetry": "A", "relative_intensity": 11, "raman_active": true, "kinetic_energy": "Zr 43%, O 30%, Y 27%"}, {"frequency_cm-1": 203, "symmetry": "A", "relative_intensity": 5, "raman_active": true, "kinetic_energy": "Zr 52%, Y 36%"}, {"frequency_cm-1": 218, "symmetry": "A", "relative_intensity": 14, "raman_active": true, "kinetic_energy": "Zr 69%, O 24%"}, {"frequency_cm-1": 222, "symmetry": "A", "relative_intensity": 10, "raman_active": true, "kinetic_energy": "Zr 58%, Y 22%, O 20%"}, {"frequency_cm-1": 232, "symmetry": "A", "relative_intensity": 29, "raman_active": true, "kinetic_energy": "Zr 51%, Y 26%, O 23%"}, {"frequency_cm-1": 254, "symmetry": "A", "relative_intensity": 11, "raman_active": true, "kinetic_energy": "O 64%, Zr 26%"}, {"frequency_cm-1": 262, "symmetry": "A", "relative_intensity": 16, "raman_active": true, "kinetic_energy": "Zr 48%, O 48%"}, {"frequency_cm-1": 271, "symmetry": "A", "relative_intensity": 3, "raman_active": true, "kinetic_energy": "O 47%, Zr 47%"}, {"frequency_cm-1": 281, "symmetry": "A", "relative_intensity": 29, "raman_active": true, "kinetic_energy": "O 47%, Zr 36%, Y 17%"}, {"frequency_cm-1": 290, "symmetry": "A", "relative_intensity": 16, "raman_active": true, "kinetic_energy": "Zr 47%, O 44%"}, {"frequency_cm-1": 291, "symmetry": "A", "relative_intensity": 62, "raman_active": true, "kinetic_energy": "O 61%, Zr 34%"}, {"frequency_cm-1": 303, "symmetry": "A", "relative_intensity": 14, "raman_active": true, "kinetic_energy": "O 82%, Zr 17%"}, {"frequency_cm-1": 328, "symmetry": "A", "relative_intensity": 23, "raman_active": true, "kinetic_energy": "O 59%, Zr 39%"}, {"frequency_cm-1": 332, "symmetry": "A", "relative_intensity": 20, "raman_active": true, "kinetic_energy": "O 77%, Zr 20%"}, {"frequency_cm-1": 338, "symmetry": "A", "relative_intensity": 3, "raman_active": true, "kinetic_energy": "O 81%, Zr 19%"}, {"frequency_cm-1": 350, "symmetry": "A", "relative_intensity": 31, "raman_active": true, "kinetic_energy": "O 85%"}, {"frequency_cm-1": 376, "symmetry": "A", "relative_intensity": 90, "raman_active": true, "kinetic_energy": "O 85%", "motion": "stretches Zr–O"}, {"frequency_cm-1": 383, "symmetry": "A", "relative_intensity": 100, "raman_active": true, "kinetic_energy": "O 90%", "motion": "stretches Zr–O"}, {"frequency_cm-1": 407, "symmetry": "A", "relative_intensity": 3, "raman_active": true, "kinetic_energy": "O 93%", "motion": "stretches Zr–O"}, {"frequency_cm-1": 416, "symmetry": "A", "relative_intensity": 18, "raman_active": true, "kinetic_energy": "O 97%"}, {"frequency_cm-1": 421, "symmetry": "A", "relative_intensity": 79, "raman_active": true, "kinetic_energy": "O 88%", "motion": "stretches Zr–O"}, {"frequency_cm-1": 434, "symmetry": "A", "relative_intensity": 15, "raman_active": true, "kinetic_energy": "O 95%", "motion": "stretches Zr–O"}, {"frequency_cm-1": 457, "symmetry": "A", "relative_intensity": 19, "raman_active": true, "kinetic_energy": "O 93%", "motion": "stretches Zr–O"}, {"frequency_cm-1": 468, "symmetry": "A", "relative_intensity": 9, "raman_active": true, "kinetic_energy": "O 98%", "motion": "stretches Zr–O"}, {"frequency_cm-1": 475, "symmetry": "A", "relative_intensity": 35, "raman_active": true, "kinetic_energy": "O 96%", "motion": "stretches Zr–O"}, {"frequency_cm-1": 498, "symmetry": "A", "relative_intensity": 11, "raman_active": true, "kinetic_energy": "O 97%", "motion": "stretches Zr–O"}, {"frequency_cm-1": 513, "symmetry": "A", "relative_intensity": 10, "raman_active": true, "kinetic_energy": "O 99%", "motion": "stretches Zr–O"}, {"frequency_cm-1": 533, "symmetry": "A", "relative_intensity": 42, "raman_active": true, "kinetic_energy": "O 98%", "motion": "stretches Zr–O"}, {"frequency_cm-1": 552, "symmetry": "A", "relative_intensity": 2, "raman_active": true, "kinetic_energy": "O 98%", "motion": "stretches Zr–O"}, {"frequency_cm-1": 569, "symmetry": "A", "relative_intensity": 5, "raman_active": true, "kinetic_energy": "O 96%", "motion": "stretches Zr–O"}, {"frequency_cm-1": 597, "symmetry": "A", "relative_intensity": 15, "raman_active": true, "kinetic_energy": "O 96%", "motion": "stretches Zr–O"}, {"frequency_cm-1": 630, "symmetry": "A", "relative_intensity": 6, "raman_active": true, "kinetic_energy": "O 99%", "motion": "stretches Zr–O"}, {"frequency_cm-1": 640, "symmetry": "A", "relative_intensity": 5, "raman_active": true, "kinetic_energy": "O 98%", "motion": "stretches Zr–O"}, {"frequency_cm-1": 662, "symmetry": "A", "relative_intensity": 5, "raman_active": true, "kinetic_energy": "O 99%", "motion": "stretches Zr–O"}]}, "ground_state": {"method": "r²SCAN", "program": "dft", "energy_above_hull_meV_per_atom": 83, "magnetic_order": "ferromagnetic", "kind_of_order_is_decided_in_this_method": false}, "notes_on_the_results": {"notes": ["HSE06 gave no electronic permittivity. The response to a field didn't converge with the k-points of our usual mesh, and no finer one was run. So PBEsol stood in for HSE06, with a U of 3.5 eV on Zr. In our tests PBEsol+U's value was 8 to 34% above HSE06's in seven magnets, and 81% in one with a narrow gap, so it doesn't compare well with another crystal's in HSE06.", "The second strongest line, at 376 cm⁻¹, is 90% as strong as the strongest, so a small error could make them change places.", "The Born charges, as means over directions and each element's atoms, are 4.13 for Y, 4.79 for Zr and −2.59 for O. A line's dipole needn't follow from the mean Born charges, since their principal values run from 3.44 to 7.07 for Zr and from −5.41 to −0.67 for O.", "The remaining notes are on the crystal's structure and ground state.", "The magnetic order is undecided, since the lowest states are too close to rank with confidence.", "The gap depends on the order: in r²SCAN and on the same k-points, another state, with opposed spins and no net moment, has a gap that is 0.12 eV wider.", "In r²SCAN, a gap as narrow as this crystal's is often half the real one, or less."]}, "run_times": {"this_property": ["r²SCAN finite-difference Γ-point phonons with their ground state (14 atoms, 252 k-points, spin-polarised): 36 min on 16 vCPUs (AMD EPYC).", "r²SCAN single point with Berry-phase polarisation, 65 runs (14 atoms, 252 k-points, spin-polarised): 2.2 to 12 min each on 4 vCPUs, summing to 5.4 h.", "r²SCAN single point with Berry-phase polarisation, 3 runs (14 atoms, 252 k-points, spin-polarised): 13 to 14 s each on one H100 GPU, summing to 41 s.", "r²SCAN single point with Berry-phase polarisation, 17 runs (14 atoms, 252 k-points, spin-polarised): 56 s to 2.2 min each on 16 vCPUs (AMD EPYC), summing to 25 min.", "HSE06 single point (14 atoms, 60 k-points, spin-polarised): 52 s on 16 vCPUs (AMD EPYC).", "HSE06 DFPT permittivity and Born charges with their ground state (14 atoms, 60 k-points, spin-polarised): 34 min on 32 vCPUs (AMD EPYC).", "PBEsol+U single point, 2 runs (14 atoms, spin-polarised): 16 s (75 k-points) and 50 s (252 k-points) on 4 vCPUs.", "PBEsol+U single point with band energies, 2 runs (14 atoms, 252 k-points, spin-polarised): 15 s (bands at 22 k-points) and 36 s (bands at 387 k-points) on 16 vCPUs (AMD EPYC).", "PBEsol+U DFPT permittivity and Born charges with their ground state (14 atoms, 140 k-points, 320-point k-mesh for the field's response in a reduced basis, 800-point k-mesh for the sum of the electric susceptibility, spin-polarised): 4.4 min on 16 vCPUs (AMD EPYC).", "Together these used 58 vCPU-hours and 41 s of an H100."]}}